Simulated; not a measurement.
{"formula": "Y2MnRh4P3", "space_group": "P-4m2", "property": "relaxed structure and formation energy", "method": {"name": "r²SCAN", "program": "dft", "known_error": "On magnetic metals in our tests, it missed measured formation enthalpies by 0.08 eV per atom and volumes by 2% on average. Its competing phases and elements may have used any of our builds. Put on one zero, their energies agreed within 0.13 meV per atom in nine of ten, but about one magnetic run in fifty ended in another state."}, "notes": ["A learned potential took the relaxation's first steps, and DFT finished it. No distortion of lower symmetry was looked for, except any that an order of spins or orbitals brings, so the crystal may be unstable against one.", "The hull is built from a list of measured and predicted phases of these elements, in the same method. Most of those were relaxed by a learned potential and then loosely by DFT, which in a few left the potential's cell as it was.", "In our tests the cohesive energies of 22 transition metals missed by 0.4 eV per atom on average, and a compound carries its elements' errors in proportion.", "The states at the Fermi level are averaged over about 0.1 eV.", "A label such as Rh1 counts that element's sites, in the structure's order.", "Our list of phases has no other structure of this formula, so none was compared.", "r²SCAN can give a metal moments that are too large, or that the real one lacks, and can choose the wrong order."], "structure": {"cell": {"a": 4.013, "c": 9.968}, "sites": [["Y", "2g", 0, 0.5, 0.2542], ["Mn", "1a", 0, 0, 0], ["Rh", "1c", 0.5, 0.5, 0.5], ["Rh", "1d", 0, 0, 0.5], ["Rh", "2g", 0, 0.5, 0.8655], ["P", "1b", 0.5, 0.5, 0], ["P", "2g", 0, 0.5, 0.6373]], "relaxed_in": "r²SCAN", "before_relaxation": {"source": "a calculated one from the Alexandria database", "space_group": "P-4m2", "cell": {"a": 4.014, "c": 10.111}, "sites": [["Y", "2g", 0, 0.5, 0.2526], ["Mn", "1a", 0, 0, 0], ["Rh", "1c", 0.5, 0.5, 0.5], ["Rh", "1d", 0, 0, 0.5], ["Rh", "2g", 0, 0.5, 0.8622], ["P", "1b", 0.5, 0.5, 0], ["P", "2g", 0, 0.5, 0.6366]]}}, "values": {"formation_energy_eV_per_atom": -1.119, "energy_above_hull_meV_per_atom": 44, "cohesive_energy_eV_per_atom": 5.46, "band_gap_eV": 0.0, "states_at_fermi_level_per_eV_per_atom": 0.47, "unenhanced_sommerfeld_coefficient_mJ_per_K2_per_mol_of_atoms": 1.12, "density_g_per_cm3": 7.63, "volume_Å3_per_atom": 16.05, "magnetic_order": "antiferromagnetic", "kind_of_order_is_decided_in_this_method": true, "net_moment_μB_per_formula_unit": 0.0, "dimensions_of_bonding": 3, "is_polar": false, "nearest_neighbours_Å": {"Rh–P": 2.27, "Mn–Rh": 2.41, "Y–P": 3.04}, "neighbours": {"Y": "6 P (4 at 3.04 and 2 at 3.23 Å), 8 Rh (4 at 3.08 and 4 at 3.17 Å) and 2 Mn at 3.23 Å [YP₆ trigonal prism; 1 more P at 3.82 Å]", "Mn": "4 Rh at 2.41 Å, 4 P at 2.84 Å and 4 Y at 3.23 Å", "Rh1 and Rh2": "4 P at 2.43 Å, 4 Rh at 2.84 Å and 4 Y at 3.17 Å [RhP₄ tetrahedron]", "Rh3": "3 P (1 at 2.27 and 2 at 2.41 Å), 2 Mn at 2.41 Å and 4 Y at 3.08 Å", "P1": "4 Rh at 2.41 Å, 4 Mn at 2.84 Å and 4 Y at 3.23 Å [distorted PRh₄Mn₄Y₄ cuboctahedron]", "P2": "5 Rh (1 at 2.27 and 4 at 2.43 Å) and 4 Y at 3.04 Å"}, "lowest_mixture_of_other_formulas": [{"formula": "YRh3P2", "space_group": "Pmmn", "share_of_atoms": 0.6, "formation_energy_eV_per_atom": -1.174, "structure_is_by_analogy": true}, {"formula": "MnRh", "space_group": "Pm-3m", "share_of_atoms": 0.2, "formation_energy_eV_per_atom": -0.42, "structure_is_from": "the Materials Project"}, {"formula": "YP", "space_group": "Fm-3m", "share_of_atoms": 0.2, "formation_energy_eV_per_atom": -1.872, "structure_is_from": "the Materials Project"}], "energy_above_that_mixture_meV_per_atom": 44}, "notes_on_the_results": {"notes": ["Through its 6 P, Y shares faces with 2 Y, edges with 2 Y, 2 Mn and 9 Rh, and corners with 8 Y (Y–P–Y 128 to 138°), 4 Mn and 10 Rh. Through its 4 P, Mn shares edges with 4 Y, 4 Mn and 4 Rh, and corners with 8 Y, 4 Mn (Mn–P–Mn 180°) and 8 Rh. Through their 4 P, Rh1 and Rh2 each share edges with 4 Y and 4 Rh, and corners with 8 Y and 8 Rh (Rh–P–Rh 111 to 124°). Through its 3 P, Rh3 shares edges with 5 Y and 2 Mn, and corners with 2 Y, 4 Mn and 10 Rh (Rh–P–Rh 108 to 124°).", "The formation energy is relative to hcp Y (ferromagnetic in r²SCAN, unlike the real metal; the moments lower that metal by about 40 meV per Y atom), antiferromagnetic δ-Mn (lower in r²SCAN than its usual form), fcc Rh and black P (measured enthalpies usually start from red P or else from white P, which lies higher)."]}, "run_times": {"relaxation_and_ground_state": ["The learned potential PET-OMat, first guess at the structure, which DFT may not use (10 atoms): 6 s on 4 vCPUs (AMD EPYC).", "r²SCAN single point, 8 runs (spin-polarised): from 15 s (10 atoms, 64 k-points) to 2.0 min (20 atoms, 100 k-points, light settings) on 4 vCPUs, summing to 5.1 min.", "r²SCAN single point, 6 runs (spin-polarised): from 13 s (10 atoms, 588 k-points) to 64 s (40 atoms, 128 k-points, light settings) on 16 vCPUs (AMD EPYC), summing to 3.0 min.", "r²SCAN relaxation, 2 runs (spin-polarised, 6 steps): 24 s (10 atoms, 256 k-points) and 42 s (20 atoms, 128 k-points) on 16 vCPUs (AMD EPYC).", "r²SCAN single point with band energies (20 atoms, 294 k-points, bands at 88 k-points, spin-polarised): 57 s on 16 vCPUs (AMD EPYC).", "Together these used 1.7 vCPU-hours."]}}